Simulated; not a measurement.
{"formula": "Zr6Ga2Al", "space_group": "P-62m", "property": "Bader charges", "method": {"name": "r²SCAN, with Bader's analysis of the density", "program": "our DFT code", "known_error": "In our tests on over 100 crystals, our DFT code's and VASP's mean charges of an element differed by 0.01 e in the median, and by about 0.3 e at most, in perchlorates, where our DFT code's match a calculation with all the electrons."}, "notes": ["Sites are numbered by element in the order of the structure's list, and are given only where an element's atoms differ by 0.05 e or more.", "A Bader charge is not an oxidation state: in a salt it's usually smaller, and in an alloy it also counts how the atoms share the space.", "Our own script averages the atoms' charges, and gives any maximum of the density on a bond between two like atoms of a non-metal or metalloid to those atoms.", "Electrons between the atoms, as in an electride, count as an atom's unless the density has a maximum there."], "caution": "The crystal's structure or ground state is in some doubt; see the notes after the results.", "structure": {"cell": {"a": 7.568, "c": 3.808}, "sites": [["Zr", "3f", 0.2674, 0, 0], ["Zr", "3g", 0.598, 0, 0.5], ["Ga", "2c", "1/3", "2/3", 0], ["Al", "1b", 0, 0, 0.5]], "relaxed_in": "r²SCAN", "starting_structure": "a calculated one from the Alexandria database"}, "values": {"mean_charges_e": {"Zr": 0.88, "Ga": -1.78, "Al": -1.74}, "charges_of_unlike_sites_e": {"Zr1": 0.78, "Zr2": 0.98}, "mean_basin_volumes_Å3": {"Zr": 18.9, "Ga": 25.7, "Al": 24.2}}, "ground_state": {"method": "r²SCAN", "program": "our DFT code", "energy_above_hull_meV_per_atom": 59, "magnetic_order": "antiferromagnetic"}, "notes_on_the_results": {"notes": ["The remaining notes are on the crystal's structure and ground state.", "DFT often gives a metal weak moments that the real one lacks, so this one's may not be real."]}, "run_times": {"this_property": ["Our DFT code, r²SCAN single point with Bader charges (18 atoms, 7×7×7 k-mesh, spin-polarised): 2.1 min on 16 vCPUs (AMD EPYC)."]}}